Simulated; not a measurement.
{"formula": "MgInSn4", "space_group": "P2_1/c", "property": "orbital make-up of the electronic states", "method": {"name": "r²SCAN, with Löwdin's projections of the states", "program": "our DFT code", "known_error": "In our tests on 61 crystals, our DFT code and VASP agreed within 0.05 eV on a centre and 1 point on a share nine times in ten, but another choice of orbitals often changes a share by 10 to 60% of itself, and typically moves a centre by 0.1 eV, or by 0.3 for an early metal's d and 0.7 for a metal's p."}, "notes": ["Our DFT code projects the states on free atoms' orbitals, made orthogonal by Löwdin's method, and our own script averages over energy, so counts and shares are approximate.", "A shell's centre is the mean energy of the middle 80% of its filled states, over all its element's atoms, and its marks are the means around their 10% and 90% points. Its count includes its share of the bonds, so a formally empty shell has one too.", "Energies are from the Fermi level, and states are counted down to −17 eV. A shell may have gaps between its marks, so its centre is a mean and needn't be a level. Weight in a distant band can pull a mark far out, and the centre too.", "Densities of states are of both spins, and are converged to about 5%, except beside narrow peaks and in dips. Those at the Fermi level are averaged over about 0.1 eV, so beside a steep edge they take in its tail.", "The rest of the states lies in shells that aren't named, such as most elements' outer s, or in no orbital, as between the atoms. Most metals' empty p shells aren't projected on, so their neighbours' counts and shares take in part of that weight.", "These states are calculated without spin–orbit coupling, which would split In 5p and Sn 5p.", "The remaining notes are on the crystal's structure and ground state.", "r²SCAN puts grey tin, the reference for Sn, about 0.1 eV per atom too far below white tin, the metal (against the real difference in Mehl et al., arXiv:2010.07168). So a metal's formation energy can be about 0.1 eV too high for each Sn atom, as our fit to measured intermetallics also finds, with a wide scatter. That changes its energy above the hull only where elemental Sn is a competing phase."], "structure": {"cell": {"a": 6.391, "b": 9.174, "c": 5.686, "beta": 107.43}, "sites": [["Mg", "2a", 0, 0, 0], ["In", "2b", 0.5, 0, 0], ["Sn", "4e", 0.0965, 0.1594, 0.5672], ["Sn", "4e", 0.3994, 0.661, 0.9439]], "relaxed_in": "r²SCAN", "starting_structure": "a calculated one from the Alexandria database"}, "values": {"filled_shells": {"In 5s": {"electrons_per_atom": 1.4, "centre_eV": -4.84, "lower_mark_eV": -8.9, "upper_mark_eV": -1.1}, "In 5p": {"electrons_per_atom": 2.0, "centre_eV": -3.72, "lower_mark_eV": -9.1, "upper_mark_eV": -0.6}, "Sn 5s": {"electrons_per_atom": 1.6, "centre_eV": -6.67, "lower_mark_eV": -9.8, "upper_mark_eV": -1.9}, "Sn 5p": {"electrons_per_atom": 2.5, "centre_eV": -3.12, "lower_mark_eV": -7.9, "upper_mark_eV": -0.6}}, "states_at_the_fermi_level_per_eV_per_atom": 0.46, "mean_states_per_eV_per_atom_in_ranges_from_the_fermi_level": {"−1.5 to 0 eV": 0.47, "−0.3 to 0 eV": 0.46, "0 to 0.3 eV": 0.43, "0 to 1.5 eV": 0.48}, "shares_at_the_fermi_level_percent": {"Sn 5p": 63, "Sn 5s": 13, "In 5p": 11, "In 5s": 5, "the rest": 9}, "states_at_the_fermi_level_per_eV_per_atom_of_its_element": {"In 5s": 0.12, "In 5p": 0.3, "Sn 5s": 0.086, "Sn 5p": 0.43}}, "ground_state": {"method": "r²SCAN", "program": "our DFT code", "energy_above_hull_meV_per_atom": 177, "magnetic_order": "none"}, "notes_on_the_results": {"notes": ["Within 1.5 eV of the Fermi level the density of states, per eV and atom and averaged over about 0.1 eV, is highest (0.54) at +1.10 eV. Within 1.5 eV of the Fermi level it is lowest (0.42) at +0.30 eV."]}, "run_times": {"this_property": ["Our DFT code, r²SCAN single point with density of states (12 atoms, 168 k-points, 924-point k-mesh for the density of states): 67 s on 16 vCPUs (Intel Xeon)."]}}